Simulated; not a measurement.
{"formula": "RaCaCl4", "space_group": "P2/c", "property": "band gap", "method": {"name": "HSE06, without phonons or spin–orbit coupling, but for the values that name the coupling", "program": "dft"}, "notes": ["The change that spin–orbit coupling makes to the gap is from HSE06 made self-consistent with it.", "The remaining notes are on the crystal's structure and ground state.", "Nearly all the compounds of Ra from which the hull is built are copies of like elements' compounds, so a missing competing phase is likelier than usual."], "values": {"band_gap_eV": 6.57, "gap_type": "direct", "valence_top_at": "Γ", "conduction_bottom_at": "Γ", "least_direct_gap_eV": 6.57, "band_gap_with_spin_orbit_eV": 6.53, "least_direct_gap_with_spin_orbit_eV": 6.53}, "structure": {"cell": {"a": 7.082, "b": 7.329, "c": 7.316, "beta": 99.21}, "sites": [["Ra", "2e", 0, 0.2334, 0.25], ["Ca", "2f", 0.5, 0.6733, 0.25], ["Cl", "4g", 0.2636, 0.4457, 0.993], ["Cl", "4g", 0.2578, 0.0689, 0.6017]], "relaxed_in": "r²SCAN+rVV10", "starting_structure": "a guess, made by putting other elements into another crystal's structure, with its cell estimated from like compounds, by learned potentials and a fit to DFT's volumes"}, "ground_state": {"method": "r²SCAN+rVV10", "program": "dft", "energy_above_hull_meV_per_atom": 33, "band_gap_eV": 5.8, "band_gap_with_spin_orbit_eV": 5.77, "magnetic_order": "none"}, "notes_on_the_results": {"on_the_method": {"known_error": "In our tests on 19 halides to which it gave over 6 eV, HSE06 was 2 eV narrower than the measured gap on average."}}, "run_times": {"this_property": ["HSE06 single point with band energies (12 atoms, 16 k-points, bands at 4 k-points): 17 s on 16 vCPUs (Intel Xeon).", "HSE06 single point (12 atoms, 12 k-points): 13 s on 16 vCPUs (Intel Xeon).", "HSE06+SOC single point (12 atoms, 12 k-points): 1.9 min on 32 vCPUs (AMD EPYC).", "Together these used 68 vCPU-minutes."]}}